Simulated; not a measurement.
{"formula": "BiTiRuO6", "space_group": "P312", "property": "orbital make-up of the electronic states", "method": {"name": "r²SCAN, with Löwdin's projections of the states", "program": "our DFT code", "known_error": "In our tests on 61 crystals, our DFT code and VASP agreed within 0.05 eV on a centre and 1 point on a share nine times in ten, but another choice of orbitals often changes a share by 10 to 60% of itself, and typically moves a centre by 0.1 eV, or by 0.3 for an early metal's d and 0.7 for a metal's p."}, "notes": ["Our DFT code projects the states on free atoms' orbitals, made orthogonal by Löwdin's method, and our own script averages over energy, so counts and shares are approximate.", "A shell's centre is the mean energy of the middle 80% of its filled states, over all its element's atoms, and its marks are the means around their 10% and 90% points. Its count includes its share of the bonds, so a formally empty shell has one too.", "What a shell has below the lowest energy that is counted, as in the 2s bands of N, O and F, is left out, so its count can be short.", "Energies are from the valence-band top, and states are counted down to −12 eV, or −17 for Bi 6s. A shell may have gaps between its marks, so its centre is a mean and needn't be a level. Weight in a distant band can pull a mark far out, and the centre too.", "The shares of the highest filled and the lowest empty state are means over any states that are degenerate with them. Those within 0.3 eV can differ, since a flatter band nearby can outweigh that state.", "The rest of the states lies in shells that aren't named, such as most elements' outer s, or in no orbital, as between the atoms. Most metals' empty p shells aren't projected on, so their neighbours' counts and shares take in part of that weight.", "These states are calculated without spin–orbit coupling, which would split Bi 6p.", "The remaining notes are on the crystal's structure and ground state.", "The ground state's two gaps alone don't show whether spin–orbit coupling has inverted the bands.", "With spin–orbit coupling a gap in r²SCAN is usually too narrow, unless the bands are inverted, so it needn't be nearer the real one than the gap without.", "The magnetic orders were compared without spin–orbit coupling, which is strong on Ru, and can change which is lowest.", "r²SCAN can choose the wrong magnetic order, or give one to a crystal that really has none."], "caution": "The crystal's structure or ground state is in some doubt; see the notes after the results.", "values": {"filled_shells": {"Bi 6s": {"electrons_per_atom": 1.8, "centre_eV": -8.74, "lower_mark_eV": -10.4, "upper_mark_eV": -1.3}, "Bi 6p": {"electrons_per_atom": 1.1, "centre_eV": -4.78, "lower_mark_eV": -6.6, "upper_mark_eV": -2.2}, "Ti 3d": {"electrons_per_atom": 1.9, "centre_eV": -4.22, "lower_mark_eV": -6.2, "upper_mark_eV": -1.8}, "Ru 4d": {"electrons_per_atom": 5.5, "centre_eV": -4.61, "lower_mark_eV": -6.6, "upper_mark_eV": -0.8}, "O 2p": {"electrons_per_atom": 4.9, "centre_eV": -3.58, "lower_mark_eV": -6.2, "upper_mark_eV": -1.5}}, "shares_within_0.3_eV_of_the_valence_band_top_percent": {"O 2p": 74, "Bi 6s": 18, "Ru 4d": 5, "Ti 3d": 1, "the rest": 2}, "shares_within_0.3_eV_of_the_conduction_band_bottom_percent": {"Ru 4d": 60, "O 2p": 27, "Ti 3d": 6, "Bi 6p": 4, "the rest": 2}, "shares_of_the_highest_filled_state_percent": {"O 2p": 78, "Bi 6s": 20, "the rest": 2}, "shares_of_the_lowest_empty_state_percent": {"Ru 4d": 63, "O 2p": 18, "Ti 3d": 9, "Bi 6p": 7, "the rest": 3}}, "structure": {"cell": {"a": 5.147, "c": 4.957}, "sites": [["Bi", "1a", 0, 0, 0], ["Ti", "1d", "1/3", "2/3", 0.5], ["Ru", "1f", "2/3", "1/3", 0.5], ["O", "6l", 0.3692, 0.0012, 0.2837]], "relaxed_in": "r²SCAN", "starting_structure": "a calculated one, made by putting other elements into a structure from the Materials Project or the Crystallography Open Database and relaxing it with the learned potential PET-OMat"}, "ground_state": {"method": "r²SCAN", "program": "our DFT code", "energy_above_hull_meV_per_atom": 0, "magnetic_order": "antiferromagnetic"}, "notes_on_the_results": {"notes": ["The remaining notes are on the crystal's structure and ground state.", "Without a U, the gap in r²SCAN of a compound with moments on an open d shell can be several times too narrow."]}, "run_times": {"this_property": ["Our DFT code, r²SCAN single point with density of states (18 atoms, 175 k-points, 972-point k-mesh for the density of states, spin-polarised): 80 s on 16 vCPUs (AMD EPYC)."]}}